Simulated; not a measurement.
{"formula": "Ca2CuWO6", "space_group": "P2_1/c", "property": "band gap and magnetic moments under pressure", "method": {"name": "r²SCAN, from cells of slightly less and more volume with the shape and atoms relaxed, at 0 K", "program": "dft", "known_error": "In our tests of r²SCAN on nine mostly stiff crystals without moments, the gap's dE/d ln V was on average 1.0 eV from the measured one and its dE/dP 7 meV per GPa, though a soft crystal's error per GPa can be many times that, and those tests say nothing of a magnet's slopes."}, "notes": ["The slopes leave out spin–orbit coupling, which can change them.", "The remaining notes are on the crystal's structure and ground state.", "r²SCAN can choose the wrong magnetic order, or give one to a crystal that really has none."], "caution": "Some of these results are doubtful; see the notes after them.", "structure": {"cell": {"a": 5.468, "b": 5.699, "c": 9.223, "beta": 126.31}, "sites": [["Ca", "4e", 0.2391, 0.0598, 0.7486], ["Cu", "2a", 0, 0, 0], ["W", "2d", 0.5, 0, 0.5], ["O", "4e", 0.167, 0.1812, 0.4548], ["O", "4e", 0.2721, 0.7181, 0.4499], ["O", "4e", 0.3401, 0.0308, 0.2493]], "relaxed_in": "r²SCAN", "starting_structure": "a calculated one from the Alexandria database"}, "values": {"gap_slope_with_pressure_meV_per_GPa": -13.0, "gap_slope_with_log_volume_eV": 1.9, "least_direct_gap_slope_with_log_volume_eV": 1.73, "log_moment_slope_with_log_volume": -0.04, "hydrostatic_bulk_modulus_GPa": 146}, "ground_state": {"method": "r²SCAN", "program": "dft", "energy_above_hull_meV_per_atom": 50, "band_gap_eV": 0.44, "band_gap_with_spin_orbit_eV": 0.43, "magnetic_order": "antiferromagnetic"}, "notes_on_the_results": {"notes": ["With 2% less and more volume (steps of 0.02 in ln V), and the shape and atoms relaxed, in the same magnetic order, the pressure changes by +3.09 and −2.77 GPa, which is a bulk modulus of 146 GPa. Each 1% of volume changes a by 0.40%, b by 0.39% and c by 0.31%, and the angles too.", "The r²SCAN gap changes by −39 meV when squeezed and by +37 meV when stretched, so dE/d ln V is 1.90 eV and dE/dP is −13.0 meV per GPa.", "The least direct gap changes by −36 meV when squeezed and by +33 meV when stretched, so its dE/d ln V is 1.73 eV and its dE/dP is −11.8 meV per GPa.", "The integral of the spin density's size, which is 0.10 μB per atom, changes by +0.07% when squeezed and by −0.09% when stretched, so d ln m/d ln V is −0.04.", "In this method a strain lowers the structure's energy, so it is mechanically unstable, and these results are for it with its symmetry kept.", "The remaining notes are on the crystal's structure and ground state.", "In rougher runs, whose k-points may differ, another magnetic order lies only 1.3 meV per Cu above the one that is given, and has a gap in r²SCAN that is about 0.4 eV wider.", "Without a U, the gap in r²SCAN of a compound with moments on an open d shell can be several times too narrow."]}, "run_times": {"this_property": ["r²SCAN relaxation in a fixed cell, 7 runs (40 atoms, 100 k-points, spin-polarised): from 2.5 min (2 steps) to 4.3 min (6 steps) on 16 vCPUs (AMD EPYC), summing to 25 min.", "r²SCAN single point with band energies, 3 runs (40 atoms, 100 k-points, spin-polarised): from 1.7 min (bands at 31 k-points) to 1.9 min (bands at 52 k-points) on 16 vCPUs (AMD EPYC), summing to 5.4 min.", "Together these used 8.2 vCPU-hours."]}}